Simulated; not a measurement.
{"formula": "Cs3Ag2HP4O14", "space_group": "P-1", "property": "effective masses", "method": {"name": "r²SCAN without spin–orbit coupling or phonons, as the bare bands' conductivity masses, averaged over each edge's carriers at 300 K", "program": "The DFT code and BoltzTraP2 26.3.1", "known_error": "We have no test on magnets or on bands as narrow as its holes', whose masses depend strongly on the functional, and whose real carriers often hop as small polarons."}, "notes": ["A carrier's mass is the harmonic mean over directions.", "The distance to the next band is the least at one k-point, among the states within 0.1 eV of the edge.", "The moments are held in their order, which a real crystal may have lost at 300 K. Another order, even of nearly the same energy, can halve or double a heavy mass.", "Values are capped at 50 mₑ. A heavier mass is only rough, and the interpolation's noise can make it far too light.", "The remaining notes are on the crystal's structure and ground state.", "r²SCAN can choose the wrong magnetic order, or give one to a crystal that really has none."], "caution": "Some of these results are doubtful; see the notes after them.", "values": {"electron_mass_mₑ": 2.8, "electron_masses_by_direction_mₑ": {"along a": 0.95, "at 10° from c": "over 50", "normal to the ac plane": "over 50"}, "electron_density_of_states_mass_mₑ": 11, "effective_density_of_conduction_states_at_300_K_per_cm3": 9.1e+20, "distance_to_the_next_conduction_band_of_its_spin_eV": 0.0, "hole_mass_mₑ": 3.0, "hole_masses_by_direction_mₑ": {"along a": 1.0, "at 18° from the normal to the ac plane": "over 50", "at 8° from the normal to the ab plane": "over 50"}, "hole_density_of_states_mass_mₑ": 10, "effective_density_of_valence_states_at_300_K_per_cm3": 8.1e+20, "distance_to_the_next_valence_band_of_its_spin_eV": 0.01}, "structure": {"cell": {"a": 5.6, "b": 6.157, "c": 13.532, "alpha": 94.75, "beta": 99.8, "gamma": 115.43}, "sites": [["Cs", "1a", 0, 0, 0], ["Cs", "2i", 0.2048, 0.8458, 0.5773], ["Ag", "2i", 0.0125, 0.7343, 0.2715], ["H", "1e", 0.5, 0.5, 0], ["P", "2i", 0.4151, 0.4759, 0.3289], ["P", "2i", 0.442, 0.6899, 0.1476], ["O", "2i", 0.2537, 0.1477, 0.8129], ["O", "2i", 0.281, 0.6298, 0.3664], ["O", "2i", 0.2978, 0.2215, 0.3505], ["O", "2i", 0.2736, 0.3815, 0.632], ["O", "2i", 0.2793, 0.8243, 0.1699], ["O", "2i", 0.357, 0.4561, 0.2049], ["O", "2i", 0.366, 0.5814, 0.0345]], "relaxed_in": "r²SCAN", "starting_structure": "a calculated one from the Open Quantum Materials Database"}, "ground_state": {"method": "r²SCAN", "program": "dft", "energy_above_hull_meV_per_atom": 7, "magnetic_order": "antiferromagnetic"}, "notes_on_the_results": {"notes": ["Electrons: 0.95 mₑ along a, 430 at 10° from c and 3200 normal to the ac plane, with a harmonic mean of 2.85. Their density-of-states mass, with all bands and valleys, is 11.0 mₑ. At the edge's own wavevector, the next band of its spin lies 0.01 eV higher. Among the states within 0.1 eV of the edge, that vertical distance falls to zero.", "Holes: 1.01 mₑ along a, 370 at 18° from the normal to the ac plane and 690 at 8° from the normal to the ab plane, with a harmonic mean of 3.01. Their density-of-states mass, with all bands and valleys, is 10.1 mₑ. At the edge's own wavevector, the next band of its spin lies 0.01 eV lower. Among the states within 0.1 eV of the edge, that vertical distance is no smaller.", "The gap of these bands, 0.94 eV, is well under HSE06's, 2.41, so their edges may be other states than the real ones, or have other shapes.", "The magnetic cell is twice as large as the crystal's primitive cell. That folds the bands, so the next band can be the same one, brought from another wavevector.", "The remaining notes are on the crystal's structure and ground state.", "Without a U, the gap in r²SCAN of a compound with moments on an open d shell can be several times too narrow."]}, "run_times": {"this_property": ["r²SCAN single point with band energies, 8 runs (48 atoms, 64 k-points, spin-polarised): from 56 s (bands at 2 k-points) to 8.4 min (bands at 160 k-points) on 16 vCPUs (Intel Xeon), summing to 36 min.", "BoltzTraP2, band interpolation and Boltzmann transport (48 atoms, 8 bands, 557 irreducible k-points): 4 s on 4 vCPUs (Intel Xeon).", "Together these used 9.6 vCPU-hours."]}}